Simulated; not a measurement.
{"formula": "Au", "space_group": "Fm-3m", "property": "dilute substitutional solute", "of": {"solute": "Ca"}, "method": {"name": "r²SCAN supercell, relaxed in a fixed cell and corrected for its strain", "program": "dft", "known_error": "In pure non-magnetic metals, plain r²SCAN missed 22 measured heats of solution by 0.13 eV on average and up to 0.5, 32 changes of volume by 0.6 Å³ and up to 3.8, with transition metals' the worst, and 18 bindings with a vacancy by 0.07 eV and up to 0.2, and all three heats at saturation were 0.3 to 0.7 eV too high."}, "notes": ["One atom of Ca took the place of one of Au in a supercell of 48 atoms that repeats every 10.1 Å, and the atoms were relaxed in the fixed cell.", "No site between the atoms was calculated. Each relaxation kept its starting symmetry, so a lower form with less would have been missed. Zero-point motion and the entropy of vibrations are left out.", "The values leave out spin–orbit coupling."], "values": {"replaces": "Au", "heat_of_solution_from_its_element_eV": -2.09, "heat_of_solution_at_saturation_eV": 0.63, "change_of_volume_Å3_per_solute_atom": 6.9, "strongest_binding_with_a_neighbouring_vacancy_eV": 0.09}, "structure": {"cell": {"a": 4.124}, "sites": [["Au", "4a", 0, 0, 0]], "relaxed_in": "r²SCAN", "starting_structure": "a measured one from the Crystallography Open Database"}, "ground_state": {"method": "r²SCAN", "program": "dft", "energy_above_hull_meV_per_atom": 0, "magnetic_order": "none"}, "notes_on_the_results": {"notes": ["Its heat of solution is −2.09 eV, counted from fcc Ca (space group Fm-3m), so dissolving it gives off heat. At saturation the heat is 0.63 eV, with a chemical potential, counted from the element at 0 K, of −2.72 eV for Ca, in equilibrium with solid CaAu₆ from OQMD. That heat depends on how stable solid CaAu₆ really is, for which only a predicted structure was used. The higher that is, the less dissolves.", "Relaxing moves the nearest atoms: 12 Au by 0.04 Å outwards on average. By the cell's stress and the host's bulk modulus, each atom of Ca would swell the crystal by 6.9 Å³, or 39% of a mean atom's volume. For the fixed cell's strain, 0.02 eV has been taken off its energy there. No moment was put on the solute.", "Its binding energy with a vacancy of Au at 2.92 Å is 0.09 eV, so they attract. There the Ca moves 0.32 Å towards the empty site. That is counted from the solute and the vacancy in cells of their own, with every cell corrected for its strain."]}, "run_times": {"this_property": ["Choice of a supercell: 2 s on 16 vCPUs (AMD EPYC).", "r²SCAN single point, 3 runs (1 atom, 8,640 k-points): 40 to 45 s each on 4 vCPUs (AMD EPYC), summing to 2.2 min.", "r²SCAN single point, 3 runs (180 k-points): from 2.9 min (48 atoms) to 5.7 min (47 atoms) on 16 vCPUs (AMD EPYC), summing to 12 min.", "r²SCAN relaxation in a fixed cell, 6 runs (3×3×3 k-mesh): from 43 s (48 atoms, 3 steps) to 1.7 min (48 atoms, 4 steps) on 16 vCPUs (AMD EPYC), summing to 6.9 min.", "Together these used 5.2 vCPU-hours.", "Its runs, timed or not, include those on the perfect crystal, but not any shared ones behind its elements' energies and its competing phases."]}}